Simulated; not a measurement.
{"formula": "Sc5W2C7", "space_group": "Cmmm", "property": "relaxed structure and formation energy", "method": {"name": "r²SCAN", "program": "dft", "known_error": "On alloys and other crystals with few anions or none in our tests, it missed measured formation enthalpies by 0.05 eV per atom and volumes by 1.5% on average. Its competing phases and elements may have used any of our builds. Put on one zero, their energies agreed within 0.13 meV per atom in nine of ten, but about one magnetic run in fifty ended in another state."}, "notes": ["A learned potential took the relaxation's first steps, and DFT finished it. No distortion of lower symmetry was looked for, except any that an order of spins or orbitals brings, so the crystal may be unstable against one.", "The values with spin–orbit coupling rest on a further run, with no atom moved. All the others leave it out.", "The hull is built from a list of measured and predicted phases of these elements, in the same method. Most of those were relaxed by a learned potential and then loosely by DFT, which in a few left the potential's cell as it was.", "In our tests the cohesive energies of 22 transition metals missed by 0.4 eV per atom on average, and a compound carries its elements' errors in proportion.", "The states at the Fermi level are averaged over about 0.1 eV.", "A label such as Sc1 counts that element's sites, in the structure's order.", "The formation energy is relative to hcp Sc (ferromagnetic in r²SCAN, unlike the real metal; the moments lower that metal by about 40 meV per Sc atom), bcc W and graphite.", "Our list of phases has no other structure of this formula, so none was compared."], "values": {"formation_energy_eV_per_atom": -0.579, "energy_above_hull_meV_per_atom": 0, "cohesive_energy_eV_per_atom": 6.96, "band_gap_eV": 0.0, "states_at_fermi_level_per_eV_per_atom": 0.2, "unenhanced_sommerfeld_coefficient_mJ_per_K2_per_mol_of_atoms": 0.46, "density_g_per_cm3": 6.39, "volume_Å3_per_atom": 12.55, "magnetic_order": "none", "formation_energy_with_spin_orbit_eV_per_atom": -0.573, "band_gap_with_spin_orbit_eV": 0.0, "states_at_fermi_level_with_spin_orbit_per_eV_per_atom": 0.2, "dimensions_of_bonding": 3, "is_polar": false, "nearest_neighbours_Å": {"C–C": 1.34, "W–C": 2.04, "Sc–C": 2.29}, "neighbours": {"Sc1": "6 C (4 at 2.29 and 2 at 2.60 Å), 2 W at 2.95 Å and 10 Sc (2 at 3.22 and 8 at 3.32 Å) [ScC₆ octahedron, uneven bonds]", "Sc2": "5 C (1 at 2.30, 2 at 2.36 and 2 at 2.41 Å), 4 W (2 at 3.05 and 2 at 3.18 Å) and 7 Sc at 3.22 to 3.54 Å [2 more C at 2.90 Å]", "W": "4 C (2 at 2.04 and 2 at 2.08 Å), 9 Sc (1 at 2.95, 4 at 3.05 and 4 at 3.18 Å) and 2 W at 3.22 Å", "C1": "2 C at 1.34 Å (180° apart)", "C2": "2 W at 2.04 Å (180° apart) and 4 Sc at 2.36 Å", "C3": "1 C at 1.34 Å and 5 Sc (4 at 2.41 and 1 at 2.60 Å)", "C4": "2 W at 2.08 Å and 4 Sc (2 at 2.29 and 2 at 2.30 Å)"}, "lowest_mixture_of_other_formulas": [{"formula": "Sc3C4", "space_group": "P4/mnc", "share_of_atoms": 0.5, "formation_energy_eV_per_atom": -0.554, "structure_is_from": "the Materials Project"}, {"formula": "Sc2W2C3", "space_group": "C2/m", "share_of_atoms": 0.5, "formation_energy_eV_per_atom": -0.507, "structure_is_from": "OQMD"}], "energy_above_that_mixture_meV_per_atom": -48}, "structure": {"cell": {"a": 7.89, "b": 13.839, "c": 3.219}, "sites": [["Sc", "2a", 0, 0, 0], ["Sc", "8q", 0.2086, 0.3722, 0.5], ["W", "4i", 0, 0.2133, 0], ["C", "2b", 0.5, 0, 0], ["C", "4e", 0.25, 0.25, 0], ["C", "4g", 0.3298, 0, 0], ["C", "4j", 0, 0.1177, 0.5]], "relaxed_in": "r²SCAN", "before_relaxation": {"source": "a calculated one from the Open Quantum Materials Database", "space_group": "Cmmm", "cell": {"a": 7.927, "b": 13.851, "c": 3.221}, "sites": [["Sc", "2a", 0, 0, 0], ["Sc", "8q", 0.2095, 0.3726, 0.5], ["W", "4i", 0, 0.2134, 0], ["C", "2b", 0.5, 0, 0], ["C", "4e", 0.25, 0.25, 0], ["C", "4g", 0.3295, 0, 0], ["C", "4j", 0, 0.1172, 0.5]]}}, "notes_on_the_results": {"notes": ["Through its 6 C, Sc1 shares edges with 10 Sc and 2 W, and corners with 4 W. Through its 5 C, Sc2 shares edges with 6 Sc and 2 W, and corners with 5 Sc (Sc–C–Sc 166 to 180°) and 2 W. Through its 4 C, W shares edges with 5 Sc, and corners with 6 Sc and 4 W (W–C–W 101 to 180°).", "The relaxed crystal is itself among the listed phases, one from OQMD.", "No lower state came from starting with parallel spins."]}, "run_times": {"relaxation_and_ground_state": ["The learned potential PET-MAD, first guess at the structure, which DFT may not use (14 atoms): 14 s on 4 vCPUs (AMD EPYC).", "r²SCAN single point, 4 runs (14 atoms): from 8 s (192 k-points, light settings) to 22 s (192 k-points, spin-polarised, light settings) on 4 vCPUs (AMD EPYC), summing to 64 s.", "r²SCAN single point (14 atoms, 520 k-points): 12 s on 16 vCPUs (AMD EPYC).", "r²SCAN relaxation (14 atoms, 216 k-points, 6 steps): 9 s on 16 vCPUs (AMD EPYC).", "r²SCAN single point with band energies (14 atoms, 240 k-points, bands at 215 k-points): 14 s on 16 vCPUs (AMD EPYC).", "r²SCAN single point with density of states (14 atoms, 135 k-points, 1,080-point k-mesh for the density of states): 7 s on 16 vCPUs (AMD EPYC).", "r²SCAN+SOC single point with density of states (14 atoms, 135 k-points, 1,080-point k-mesh for the density of states): 30 s on 16 vCPUs (AMD EPYC).", "Together these used 24 vCPU-minutes."]}}